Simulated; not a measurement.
{"formula": "MgFeGe4", "space_group": "I4/mcm", "property": "orbital make-up of the electronic states", "method": {"name": "r²SCAN, with Löwdin's projections of the states", "program": "our DFT code", "known_error": "In our tests on 61 crystals, our DFT code and VASP agreed within 0.05 eV on a centre and 1 point on a share nine times in ten, but another choice of orbitals often changes a share by 10 to 60% of itself, and typically moves a centre by 0.1 eV, or by 0.3 for an early metal's d and 0.7 for a metal's p."}, "notes": ["Our DFT code projects the states on free atoms' orbitals, made orthogonal by Löwdin's method, and our own script averages over energy, so counts and shares are approximate.", "A shell's centre is the mean energy of the middle 80% of its filled states, over all its element's atoms, and its marks are the means around their 10% and 90% points. Its count includes its share of the bonds, so a formally empty shell has one too.", "Energies are from the Fermi level, and states are counted down to −12 eV, or −17 for Ge 4s and Ge 4p. A shell may have gaps between its marks, so its centre is a mean and needn't be a level. Weight in a distant band can pull a mark far out, and the centre too.", "Densities of states are of both spins, and are converged to about 5%, except beside narrow peaks and in dips. Those at the Fermi level are averaged over about 0.1 eV, so beside a steep edge they take in its tail.", "The rest of the states lies in shells that aren't named, such as most elements' outer s, or in no orbital, as between the atoms. Most metals' empty p shells aren't projected on, so their neighbours' counts and shares take in part of that weight.", "The remaining notes are on the crystal's structure and ground state.", "r²SCAN puts the magnetic metals Cr, Fe and Co too low in energy beside many of their compounds, so one that has been made can seem unstable, most of all where that element is among its competing phases.", "r²SCAN can give a metal moments that are too large, or that the real one lacks, and can choose the wrong order."], "structure": {"cell": {"a": 6.053, "c": 10.766}, "sites": [["Mg", "4c", 0, 0, 0], ["Fe", "4a", 0, 0, 0.25], ["Ge", "16l", 0.1511, 0.6511, 0.1496]], "relaxed_in": "r²SCAN", "starting_structure": "a guess, made by putting other elements into a structure that a learned potential had relaxed, and scaling its cell"}, "values": {"filled_shells": {"Fe 3d": {"electrons_per_atom": 7.1, "centre_eV": -2.0, "lower_mark_eV": -4.0, "upper_mark_eV": -0.7}, "Ge 4s": {"electrons_per_atom": 1.6, "centre_eV": -8.3, "lower_mark_eV": -12.3, "upper_mark_eV": -3.0}, "Ge 4p": {"electrons_per_atom": 2.8, "centre_eV": -3.84, "lower_mark_eV": -9.6, "upper_mark_eV": -1.0}}, "states_at_the_fermi_level_per_eV_per_atom": 0.19, "mean_states_per_eV_per_atom_in_ranges_from_the_fermi_level": {"−1.5 to 0 eV": 0.53, "−0.3 to 0 eV": 0.27, "0 to 0.3 eV": 0.2, "0 to 1.5 eV": 0.39}, "shares_at_the_fermi_level_percent": {"Ge 4p": 45, "Fe 3d": 38, "Ge 4s": 12, "the rest": 5}, "states_at_the_fermi_level_per_eV_per_atom_of_its_element": {"Fe 3d": 0.43, "Ge 4s": 0.034, "Ge 4p": 0.13}}, "ground_state": {"method": "r²SCAN", "program": "our DFT code", "energy_above_hull_meV_per_atom": 192, "magnetic_order": "antiferromagnetic"}, "notes_on_the_results": {"notes": ["Within 1.5 eV of the Fermi level the density of states, per eV and atom and averaged over about 0.1 eV, is highest (0.84) at −1.20 eV. Within 1.5 eV of the Fermi level it is lowest (0.15) at +0.05 eV."]}, "run_times": {"this_property": ["Our DFT code, r²SCAN single point with density of states (24 atoms, 144 k-points, 726-point k-mesh for the density of states, spin-polarised): 2.9 min on 16 vCPUs (Intel Xeon)."]}}